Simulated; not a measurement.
{"formula": "Ba3LaSb2O9", "space_group": "P-3m1", "property": "orbital make-up of the electronic states", "method": {"name": "r²SCAN, with Löwdin's projections of the states", "program": "our DFT code", "known_error": "In our tests on 61 crystals, our DFT code and VASP agreed within 0.05 eV on a centre and 1 point on a share nine times in ten, but another choice of orbitals often changes a share by 10 to 60% of itself, and typically moves a centre by 0.1 eV, or by 0.3 for an early metal's d and 0.7 for a metal's p."}, "notes": ["Our DFT code projects the states on free atoms' orbitals, made orthogonal by Löwdin's method, and our own script averages over energy, so counts and shares are approximate.", "A shell's centre is the mean energy of the middle 80% of its filled states, over all its element's atoms, and its marks are the means around their 10% and 90% points. Its count includes its share of the bonds, so a formally empty shell has one too.", "What a shell has below the lowest energy that is counted, as in the 2s bands of N, O and F, is left out, so its count can be short.", "Energies are from the Fermi level, and states are counted down to −12 eV, or −17 for Ba 5p and Sb 5s. A shell may have gaps between its marks, so its centre is a mean and needn't be a level. Weight in a distant band can pull a mark far out, and the centre too.", "Densities of states are of both spins, and are converged to about 5%, except beside narrow peaks and in dips. Those at the Fermi level are averaged over about 0.1 eV, so beside a steep edge they take in its tail.", "The rest of the states lies in shells that aren't named, such as most elements' outer s, or in no orbital, as between the atoms. Most metals' empty p shells aren't projected on, so their neighbours' counts and shares take in part of that weight.", "The empty d shell of Ba is projected on for the shares, and not for the counts.", "The d shells of Ba and La are wide enough to take in part of the neighbours' states, so their weight in the filled states and at the Fermi level can be too high.", "The f shell of La is empty in the free atom, so its count is mixed in from other states, and its weight in the filled states and at the Fermi level depends much on the projection.", "These states are calculated without spin–orbit coupling, which would split Ba 5p and Sb 5p."], "caution": "The crystal's structure or ground state is in some doubt; see the notes after the results.", "structure": {"cell": {"a": 6.084, "c": 7.476}, "sites": [["Ba", "1a", 0, 0, 0], ["Ba", "2d", "1/3", "2/3", 0.317], ["La", "1b", 0, 0, 0.5], ["Sb", "2d", "1/3", "2/3", 0.838], ["O", "3e", 0.5, 0, 0], ["O", "6i", 0.1784, 0.8216, 0.6862]], "relaxed_in": "r²SCAN", "starting_structure": "a calculated one from the Alexandria database"}, "values": {"filled_shells": {"Ba 5p": {"electrons_per_atom": 5.9, "centre_eV": -14.1, "lower_mark_eV": -14.3, "upper_mark_eV": -13.8}, "La 5d": {"electrons_per_atom": 1.3, "centre_eV": -5.35, "lower_mark_eV": -7.6, "upper_mark_eV": -4.2}, "La 4f": {"electrons_per_atom": 0.3, "centre_eV": -4.43, "lower_mark_eV": -6.3, "upper_mark_eV": -3.0}, "Sb 5s": {"electrons_per_atom": 0.9, "centre_eV": -9.21, "lower_mark_eV": -11.9, "upper_mark_eV": -0.7}, "Sb 5p": {"electrons_per_atom": 1.2, "centre_eV": -6.83, "lower_mark_eV": -8.3, "upper_mark_eV": -4.1}, "O 2p": {"electrons_per_atom": 5.0, "centre_eV": -4.74, "lower_mark_eV": -7.2, "upper_mark_eV": -3.6}}, "states_at_the_fermi_level_per_eV_per_atom": 0.093, "mean_states_per_eV_per_atom_in_ranges_from_the_fermi_level": {"−1.5 to 0 eV": 0.044, "−0.3 to 0 eV": 0.074, "0 to 0.3 eV": 0.1, "0 to 1.5 eV": 0.052}, "shares_at_the_fermi_level_percent": {"O 2p": 37, "Sb 5s": 34, "Sb 5p": 10, "La 5d": 4, "La 4f": 2, "Ba 5d": 1, "the rest": 13}, "states_at_the_fermi_level_per_eV_per_atom_of_its_element": {"Ba 5d": 0.004, "La 5d": 0.058, "La 4f": 0.021, "Sb 5s": 0.23, "Sb 5p": 0.072, "O 2p": 0.058}}, "ground_state": {"method": "r²SCAN", "program": "our DFT code", "energy_above_hull_meV_per_atom": 70, "magnetic_order": "none"}, "notes_on_the_results": {"notes": ["Within 1.5 eV of the Fermi level the density of states, per eV and atom and averaged over about 0.1 eV, is highest (0.11) at +0.10 eV. It stays above half of that from −0.47 to +0.62 eV. Within 1.5 eV of the Fermi level it is lowest (0.004) at +1.10 eV.", "The remaining notes are on the crystal's structure and ground state.", "The ground state's Fermi level lies about 1.6 eV above a gap of about 1.6 eV, with 1 electron between them for every 15 atoms.", "By the formula's charges, its Sb has a partly filled s shell, so in the real crystal those ions may split into two valences and open a gap. In our tests BaBiO₃, SrBiO₃ and BiO₂ were metals with one Bi site, but had gaps in lower forms with two."]}, "run_times": {"this_property": ["Our DFT code, r²SCAN single point with density of states, 2 runs (15 atoms, 245 k-points, 1,521-point k-mesh for the density of states): 16 to 24 s each on 16 vCPUs (AMD EPYC).", "Of these, the runs added for the analysis of the shells (methods run: r²SCAN) used 4.3 vCPU-minutes.", "Of these, the runs added for the analysis of the Fermi level (methods run: r²SCAN) used 6.4 vCPU-minutes.", "A calculation may also rest on runs that weren't added for it."]}}